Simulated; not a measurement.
{"material": "Nb(110) on Y-ended YB₂(0001) (aluminium diboride structure)", "family": "metal films on ceramics with which they would react", "design": {"metal": "Nb(110)", "substrate": "YB2(0001):Y"}, "interface": "Nb(110) on Y-ended YB₂(0001) (aluminium diboride structure)", "metal_structure": "bcc", "model": "A clean film on a clean face, at 0 K. It is strained to a common cell with at least six of its atoms to a layer, and never to a smaller one or a multiple of that, even where the two lattices match, so it usually meets the face at many different sites. The work of adhesion is the work to part them, or twice the metal's surface energy if that is less. The contact angle follows from it by the Young–Dupré equation.", "method": "r²SCAN+rVV10 with PAW at 450 eV, in the DFT code. The learned potential PET-MAD searched for the face's reconstruction and the film's placing, and DFT relaxed the lowest that it found, with the ceramic's lower half held and the film's outer layers rigid. There is no dipole correction. Each material's crystal and surface energy, and an insulator's band edges, were calculated once beforehand, and aren't among this design's timed runs.", "check_against_measurements": {"summary": "This method failed its check. On 45 pairs that would react, changes in the work of adhesion were 1.3 J/m² from those of liquid drops, mostly read at second hand, where 0.45 was allowed and predicting none gives 0.94. Under half of the large changes had the right sign. The drops' works were divided by 0.78, for temperature. A real drop lies on the products of its reaction, while this film lies on the unreacted crystal. The angle was not scored, and the height and any barrier are unchecked.", "properties": {}}, "warnings": ["This face's ending names its highest atoms, or an ionic crystal's highest cation, which needn't make up its whole outer plane."], "work_of_adhesion_J_per_m2": 2.9, "work_to_part_J_per_m2": 2.9, "work_to_part_before_sides_relax_J_per_m2": 2.95, "work_to_part_by_PET_MAD_J_per_m2": 2.26, "given_back_as_sides_relax_J_per_m2": {"film": 0.04, "ceramic": 0.01}, "contact_angle_degrees": 80, "metal_surface_energy_J_per_m2": 2.48, "ceramic_surface_energy_mean_of_both_faces_J_per_m2": 3.16, "first_layer_above_highest_ceramic_atom_angstrom": 2.88, "first_layer_to_nearest_ceramic_atom": {"Nb–B": {"least_angstrom": 4.75, "mean_angstrom": 4.87, "film_atoms": 6, "film_atoms_near_the_least": 5, "near_means_within_angstrom": 0.35}, "Nb–Y": {"least_angstrom": 2.98, "mean_angstrom": 3.18, "film_atoms": 6, "film_atoms_near_the_least": 6, "near_means_within_angstrom": 0.35}}, "in_the_top_angstrom_of_a_cell_of_the_bare_face": "1 Y", "area_angstrom2": 47.0, "film_principal_strains": [0.0203, -0.0003], "angle_as_laid_between_film_shortest_in_plane_bond_and_face_shortest_repeat_degrees": 19.1, "k_mesh": [5, 3, 1], "crystals": ["YB₂ is indexed in P6/mmm, with a = 3.294 Å, c = 3.857 Å, as DFT relaxed it. It started from the Crystallography Open Database's entry 1510853, which PET-MAD relaxed first."], "structure_relaxed_by_PET_MAD": {"cell_angstrom": [[-4.942, 2.853, 0.0], [-1.647, -8.559, 0.0], [0.0, 0.0, 30.377]], "elements": ["B", "B", "B", "B", "B", "B", "B", "B", "B", "B", "Y", "Y", "Y", "Y", "Y", "B", "B", "B", "B", "B", "B", "B", "B", "B", "B", "Y", "Y", "Y", "Y", "Y", "B", "B", "B", "B", "B", "B", "B", "B", "B", "B", "Y", "Y", "Y", "Y", "Y", "Nb", "Nb", "Nb", "Nb", "Nb", "Nb", "Nb", "Nb", "Nb", "Nb", "Nb", "Nb", "Nb", "Nb", "Nb", "Nb", "Nb", "Nb", "Nb", "Nb", "Nb", "Nb", "Nb", "Nb"], "positions_angstrom": [[-1.65, -6.657, 5.5], [-4.944, -0.951, 5.5], [-3.297, -3.804, 5.5], [-3.297, 1.902, 5.5], [-1.65, -0.951, 5.5], [-4.939, -4.755, 5.5], [-3.292, -1.902, 5.5], [-1.645, -4.755, 5.5], [-3.292, -7.608, 5.5], [-4.939, 0.951, 5.5], [-3.294, -5.706, 7.255], [-1.647, -2.853, 7.255], [-4.942, -2.853, 7.255], [-6.589, -5.706, 7.255], [-3.294, 0.0, 7.255], [-1.647, -6.657, 9.24], [-4.942, -0.951, 9.24], [-3.294, -3.804, 9.24], [-3.294, 1.902, 9.24], [-1.647, -0.951, 9.24], [-4.942, -4.755, 9.24], [-3.294, -1.902, 9.24], [-1.647, -4.755, 9.24], [-1.647, 0.951, 9.24], [-4.942, 0.951, 9.24], [-3.295, -5.704, 11.153], [-1.65, -2.85, 11.154], [-4.944, -2.851, 11.154], [-0.0, 0.001, 11.153], [-3.295, 0.002, 11.155], [-1.65, -6.659, 13.096], [-4.947, -0.948, 13.102], [-3.298, -3.796, 13.098], [-3.286, 1.907, 13.102], [-1.648, -0.946, 13.1], [-4.94, -4.756, 13.097], [-3.303, -1.901, 13.104], [-1.646, -4.747, 13.097], [-1.642, 0.955, 13.101], [-4.94, 0.951, 13.1], [-3.267, -5.678, 15.001], [-1.661, -2.83, 15.002], [-4.975, -2.871, 14.996], [0.016, -0.016, 15.002], [-3.293, 0.006, 14.952], [-6.279, -1.477, 17.844], [-5.829, 1.458, 17.877], [-7.004, -4.211, 17.842], [-8.699, -0.009, 17.888], [-8.308, 2.881, 17.939], [-9.509, -2.8, 17.888], [-7.868, -2.122, 20.178], [-7.314, 0.722, 20.18], [-6.782, 3.601, 20.196], [-5.397, -3.539, 20.181], [-4.838, -0.697, 20.194], [-4.308, 2.182, 20.181], [-6.358, -1.396, 22.547], [-5.809, 1.457, 22.547], [-6.907, -4.249, 22.547], [-8.829, 0.031, 22.547], [-8.28, 2.884, 22.547], [-9.378, -2.822, 22.547], [-7.868, -2.109, 24.877], [-7.319, 0.744, 24.877], [-6.77, 3.597, 24.877], [-5.397, -3.536, 24.877], [-4.848, -0.682, 24.877], [-4.299, 2.171, 24.877]]}, "structure_relaxed_by_DFT": {"cell_angstrom": [[-4.942, 2.853, 0.0], [-1.647, -8.559, 0.0], [0.0, 0.0, 30.377]], "elements": ["B", "B", "B", "B", "B", "B", "B", "B", "B", "B", "Y", "Y", "Y", "Y", "Y", "B", "B", "B", "B", "B", "B", "B", "B", "B", "B", "Y", "Y", "Y", "Y", "Y", "B", "B", "B", "B", "B", "B", "B", "B", "B", "B", "Y", "Y", "Y", "Y", "Y", "Nb", "Nb", "Nb", "Nb", "Nb", "Nb", "Nb", "Nb", "Nb", "Nb", "Nb", "Nb", "Nb", "Nb", "Nb", "Nb", "Nb", "Nb", "Nb", "Nb", "Nb", "Nb", "Nb", "Nb"], "positions_angstrom": [[-1.65, -6.657, 5.5], [-4.944, -0.951, 5.5], [-3.297, -3.804, 5.5], [-3.297, 1.902, 5.5], [-1.65, -0.951, 5.5], [-4.939, -4.755, 5.5], [-3.292, -1.902, 5.5], [-1.645, -4.755, 5.5], [-3.292, -7.608, 5.5], [-4.939, 0.951, 5.5], [-3.294, -5.706, 7.255], [-1.647, -2.853, 7.255], [-4.942, -2.853, 7.255], [-6.589, -5.706, 7.255], [-3.294, 0.0, 7.255], [-1.647, -6.657, 9.24], [-4.942, -0.951, 9.24], [-3.294, -3.804, 9.24], [-3.294, 1.902, 9.24], [-1.647, -0.951, 9.24], [-4.942, -4.755, 9.24], [-3.294, -1.902, 9.24], [-1.647, -4.755, 9.24], [-1.647, 0.951, 9.24], [-4.942, 0.951, 9.24], [-3.294, -5.706, 11.155], [-1.648, -2.854, 11.154], [-4.942, -2.853, 11.155], [0.001, 0.0, 11.154], [-3.294, -0.0, 11.152], [-1.652, -6.666, 13.109], [-4.95, -0.956, 13.107], [-3.297, -3.796, 13.107], [-3.282, 1.907, 13.107], [-1.642, -0.95, 13.109], [-4.94, -4.763, 13.107], [-3.307, -1.908, 13.107], [-1.645, -4.746, 13.11], [-1.637, 0.956, 13.106], [-4.945, 0.949, 13.109], [-3.27, -5.673, 14.981], [-1.66, -2.831, 14.986], [-4.972, -2.886, 14.98], [0.016, -0.023, 14.988], [-3.291, -0.0, 14.926], [-6.299, -1.475, 17.829], [-5.825, 1.459, 17.873], [-6.974, -4.196, 17.827], [-8.734, -0.008, 17.886], [-8.3, 2.889, 17.902], [-9.473, -2.792, 17.884], [-7.88, -2.132, 20.114], [-7.323, 0.736, 20.098], [-6.779, 3.597, 20.11], [-5.395, -3.524, 20.114], [-4.854, -0.691, 20.109], [-4.309, 2.173, 20.1], [-6.362, -1.402, 22.397], [-5.813, 1.452, 22.397], [-6.912, -4.255, 22.397], [-8.833, 0.025, 22.397], [-8.284, 2.878, 22.397], [-9.382, -2.828, 22.397], [-7.872, -2.115, 24.727], [-7.323, 0.738, 24.727], [-6.774, 3.591, 24.727], [-5.402, -3.541, 24.727], [-4.852, -0.688, 24.727], [-4.303, 2.165, 24.727]]}, "notes_on_the_results": {"warnings": ["By PET-MAD's energies of known phases, these two would react, by 0.30 eV an atom. This is their contact before any new phase has grown."]}, "run_times": ["search of a film's placings with PET-MAD (69 atoms): 38 s on 16 vCPUs (AMD EPYC).", "r²SCAN+rVV10 relaxation of a slab, 5 runs (24 to 69 atoms): 40 to 123 s each on 16 vCPUs (AMD EPYC, Intel Xeon)."]}